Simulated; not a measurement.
{"formula": "Ca4AsTe2Br", "space_group": "P2/m", "property": "spin–orbit splittings at the band edges", "method": {"name": "r²SCAN with spin–orbit coupling", "program": "dft", "known_error": "In our tests on 11 semiconductors with no atom heavier than tellurium, r²SCAN's split-off energies were typically 5% under the measured ones (in Carrier and Wei, arXiv:cond-mat/0403409), while its gaps are usually too narrow, and its spin splittings have had only one test against measurement (Sakano et al., arXiv:1205.3005)."}, "notes": ["The bands, and so the gap, were made self-consistent with spin–orbit coupling, with no atom moved.", "The crystal has an inversion, which with time reversal keeps every level twofold, so no band's spins are split.", "The remaining notes are on the crystal's structure and ground state.", "Without spin–orbit coupling, a narrow gap in r²SCAN+rVV10 of a compound of Sb, Te, Hg or Tl can be too wide as well as too narrow.", "With spin–orbit coupling a gap in r²SCAN+rVV10 is usually too narrow, so it needn't be nearer the real one than the gap without."], "caution": "Some of these results are doubtful; see the notes after them.", "values": {"r²SCAN_gap_without_the_coupling_eV": 1.23, "r²SCAN_gap_with_the_coupling_eV": 1.1, "valence_top_at": "Γ", "conduction_bottom_at": "Γ", "valence_spin_splitting_meV": 0, "valence_spin_splitting_coefficient_α_eV_Å": 0, "conduction_spin_splitting_meV": 0, "conduction_spin_splitting_coefficient_α_eV_Å": 0}, "structure": {"cell": {"a": 7.544, "b": 4.391, "c": 7.556, "beta": 108.84}, "sites": [["Ca", "2m", 0.2304, 0, 0.7558], ["Ca", "2n", 0.2278, 0.5, 0.2301], ["As", "1a", 0, 0, 0], ["Te", "1f", 0, 0.5, 0.5], ["Te", "1g", 0.5, 0, 0.5], ["Br", "1e", 0.5, 0.5, 0]], "relaxed_in": "r²SCAN+rVV10", "starting_structure": "a calculated one from the Alexandria database"}, "ground_state": {"method": "r²SCAN+rVV10", "program": "dft", "energy_above_hull_meV_per_atom": 39, "magnetic_order": "none"}, "notes_on_the_results": {"notes": ["Without the coupling, the valence edge at Γ has three levels within 463 meV. With it, the second pair of levels there lies 189 meV lower than the first, and the third 649 meV lower. The closest fit to one threefold level has a split-off energy of 363 meV. That doesn't count as a value, since levels so far apart may be unrelated, and fit by chance.", "Without the coupling, the conduction edge isn't a threefold level that lies clear of the other bands, so it gets no split-off energy."]}, "run_times": {"this_property": ["r²SCAN single point, 2 runs (8 atoms): 10 s (48 k-points) and 31 s (150 k-points) on 4 vCPUs (Intel Xeon).", "r²SCAN single point with band energies, 2 runs (8 atoms, 48 k-points): 14 s (bands at 10 k-points) and 47 s (bands at 108 k-points) on 4 vCPUs (Intel Xeon).", "r²SCAN+SOC single point with band energies (8 atoms, 48 k-points, with a search for the band edges over many further k-points): 12 s on 16 vCPUs (Intel Xeon).", "Together these used 10 vCPU-minutes."]}}